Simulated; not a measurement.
{"formula": "CdZnSe2", "space_group": "P-4m2", "property": "point defect", "of": {"defect": "Al on Zn's site"}, "method": {"name": "r²SCAN+rVV10 supercell at one k-point, searched from several starting structures in PBEsol, corrected for its size, and set against HSE06's band edges", "program": "VASP 6.6.1, with our DFT code for the band edges and the permittivity, and pydefect 0.10.1 for the correction", "known_error": "Twenty donors' levels were 0.15 eV from measured ones on average, but the seven deeper than 0.1 eV were 0.4 off and the worst 1.4; formation energies were 0.5 eV off for Schottky and Frenkel pairs, nearly all in halides, and a like calculation of neutral oxygen vacancies was 0.8 eV off."}, "notes": ["Charges from +1 to −1 were calculated, in a supercell of 48 atoms whose images lie 11.0 Å apart. There, at one mean-value k-point, away from Γ, VASP relaxed eight defect structures with PBEsol, and then, with r²SCAN+rVV10, the best at each charge that the defect held. A relaxation stops, often at its first step in the second functional, once it is predicted to gain under 4 meV more in the first or 8 meV in the second, and that gain is counted. One that runs out of steps may have up to 50 meV left. The size correction (after Kumagai and Oba) uses a static permittivity of 9.6 to 9.8 by axis.", "Only the nearest neighbours are listed, so longer bonds may be left out.", "The remaining notes are on the crystal's structure and ground state.", "The gap in r²SCAN+rVV10 is typically 20 to 30% too narrow, by our tests."], "caution": "Some of these results are doubtful; see the notes after them.", "values": {"host_band_gap_eV": 1.84, "stable_charges": [1, 0], "transition_levels": [{"charges": "+1/0", "above_valence_band_eV": 1.82, "below_conduction_band_eV": 0.02, "kind": "shallow donor"}], "formation_energy_with_fermi_level_at_valence_band_top_eV": {"+1": -1.35, "0": 0.47}, "formation_energy_with_fermi_level_in_mid_gap_eV": -0.43, "growth_for_these_energies": {"favours_the_defect": "most", "chemical_potentials_from_elements_at_0_K_eV": {"Al": -0.44, "Zn": -0.2}, "in_equilibrium_with": ["the phases into which the crystal would decompose, in its place", "elemental Cd", "solid CdAl₂Se₄ from the Materials Project"]}}, "structure": {"cell": {"a": 4.125, "c": 5.939}, "sites": [["Cd", "1a", 0, 0, 0], ["Zn", "1c", 0.5, 0.5, 0.5], ["Se", "2g", 0, 0.5, 0.2739]], "relaxed_in": "r²SCAN+rVV10", "starting_structure": "a calculated one from the Materials Project"}, "ground_state": {"method": "r²SCAN+rVV10", "program": "our DFT code", "energy_above_hull_meV_per_atom": 14, "magnetic_order": "none"}, "notes_on_the_results": {"notes": ["Aligned by the mean electrostatic potential, HSE06's valence-band top lies 0.29 eV below r²SCAN+rVV10's, and its conduction-band bottom 0.26 eV above r²SCAN+rVV10's, whose gap is 1.29 eV with the supercell's settings. Unless it is said below, a deep level stays put while those edges move, so its depth changes by that edge's shift.", "The level (+1/0) is shallow: no deeper state of its electron was found by a search that began in PBEsol, and a hydrogen-like model with a calculated band mass of 0.12 free-electron masses binds it by roughly 0.018 eV.", "At a charge of +1, it has 4 Se at 2.41 Å, where Zn had 4 Se at 2.46 Å.", "These energies put the crystal 14 meV per atom above its competing phases of other formulas, which is within the functional's error, so it is taken as level with them, which narrows the chemical potentials' range or fixes them.", "At a charge of −1 the extra electrons spread widely from each of the search's usual starting structures that settled in PBEsol, whose conduction band lies too low. So three distorted starting structures were relaxed again at a k-point where that band lies 0.67 eV higher. The lowest structure that kept those electrons localised was relaxed in r²SCAN+rVV10 at the usual k-point, and kept them there too.", "With the Fermi level at the valence-band top, the formation energy is 4.04 eV at a charge of −1. By these runs that charge is never stable, and in a larger cell the defect may not keep it.", "With the Fermi level less than 1.35 eV above the valence-band top its energy is below zero, so it would form until it had pushed the Fermi level back.", "The remaining notes are on the crystal's structure and ground state.", "Another structure of this formula, one built by analogy in space group I-42d, lies 10 meV per atom below the crystal."]}, "run_times": {"this_property": ["Our DFT code, r²SCAN single point, 2 runs (4 atoms): 8 s (96 k-points) and 8 s (392 k-points) on 4 vCPUs (AMD EPYC).", "Our DFT code, r²SCAN single point with band energies, 3 runs (4 atoms): from 6 s (96 k-points, bands at 3 k-points) to 13 s (245 k-points, bands at 4 k-points) on 4 vCPUs, summing to 28 s.", "Our DFT code, HSE06 single point (4 atoms, 245 k-points): 20 s on 16 vCPUs (AMD EPYC).", "Our DFT code, r²SCAN DFPT Γ-point phonons, permittivity and Born charges with their ground state (4 atoms, 216 k-points, 1,000-point k-mesh for the density and further k-points of its own for the field's response): 3.3 min on 4 vCPUs (Intel Xeon).", "pydefect, finite-size charge corrections, 8 runs: 2 to 3 s each on 4 vCPUs (AMD EPYC), summing to 19 s.", "Its runs, timed or not, include those on the perfect crystal, and any on an element, but not those behind its hull of competing phases."]}}